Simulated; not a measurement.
{"material": "amorphous SiO₂/largely crystalline HfO₂ with an oxide layer of 75% Ti and 25% Be", "family": "dipole layers between amorphous silica and largely crystalline hafnia", "design": {"dopant": "Ti", "codopant": "Be", "share": 25}, "added_cations_1e14_per_cm2": {"Be": 1.81, "Ti": 5.44}, "method": "Learned potentials made this structure. NEP89 quenched the two films, and PET-MAD relaxed them, and then, with every mass set to 25 u, melted the middle of the stack at 5000 K, held it at 3200 K for 4.5 ps, cooled it to 1400 K in 9 ps and then to 100 K, and relaxed it. r²SCAN at 500 eV (PAW, Γ point, dipole correction) then relaxed it for up to 12 steps, towards 0.12 eV/Å. Atoms tagged 0 stayed where the potentials put them, and those tagged 2 moved as one body. The undoped stacks' and crystalline oxides' values were calculated beforehand in the DFT code, with the same PAW files. A threshold shift is the vacuum step of a blank, which is the same stack with a layer of HfO₂, less this stack's.", "check_against_measurements": "This method missed its check: for six elements, differences between mean shifts were 0.32 V off, where 0.25 was allowed and predicting no change gives 0.44. That supports a large change's direction, and not its size. The other quantities are unchecked. No measured shift was compared for Be. Measured with Ti alone, in other stacks: about +0.25 V for 1 nm of its oxide (Maeng et al., Applied Physics Letters 96, 082905, 2010).", "limits": "There is no silicon channel, gate metal or fixed charge, and the layer was put at the interface by hand. The potentials have no explicit long-range electrostatics. PET-MAD's energies favour large dipoles more than r²SCAN's do, so it probably exaggerates differences between layers. The slab's free faces can set its gap. The melt's height is fixed by an assumed volume for each oxide, which the added thickness mostly repeats.", "note": "This is one small glass. Its step scatters from glass to glass by 0.6 to 1.2 V, depending on the layer, so only the mean of many is a prediction. A state's shares are as the DFT code divides it among the atoms, and another division would give other shares.", "zero_of_the_shifts": "The blank only adds HfO₂ to HfO₂, which should shift nothing, yet its vacuum step lies 0.26 ± 0.05 V from that of the stack with no layer, for an unknown cause. So the zero of these shifts is unsure by about that much, and those from the blank were mostly more negative than the measured ones. This layer's mean shift is negative from the blank and positive from the stack with no layer, so the calculation doesn't show which way it moves a threshold.", "threshold_shift_of_all_cells_V": {"mean": -0.066, "standard_error": 0.066, "cells": 126, "mean_from_the_stack_with_no_layer": 0.199}, "r2SCAN": {"vacuum_step_hafnia_less_silica_eV": -1.899, "slab_gap_eV": 2.765, "highest_filled_state_shares": {"O": 0.93, "Si": 0.05, "Hf": 0.0, "Ti": 0.01, "Be": 0.01}, "lowest_empty_state_shares": {"O": 0.19, "Si": 0.0, "Hf": 0.03, "Ti": 0.78, "Be": 0.0}, "threshold_shift_V": 0.399, "largest_force_left_eV_per_angstrom": 0.102, "dopants": {"Be": {"effective_coordination_number": 2.98, "oxygen_bond_angstrom": 1.549, "share_of_its_oxygens_on_Si": 0.5, "share_of_its_oxygens_on_Hf": 0.5}, "Ti": {"effective_coordination_number": 4.06, "oxygen_bond_angstrom": 1.844, "share_of_its_oxygens_on_Si": 0.54, "share_of_its_oxygens_on_Hf": 0.5}}, "Si_O_Si_bridges": 39, "oxygens_on_one_Si": 18, "O_O_bonds": 0}, "structure_from_the_learned_potentials": {"cell_angstrom": [10.5, 10.5, 29.0], "elements": "O Si O O O O Si O O O Si O O O Si O O Si O Si O Si O O O Si O Si Si O Si Si O O O O Si O O O O O Si O O O O O Si Si Si Si O O O O O O O O Si O O Si Si Si O O Si O Si O O Hf O Hf Hf Hf Hf O Hf O Hf Hf O O Hf O Hf O Hf O Hf O O Hf O O O Hf O Hf O O O O O O O O O O Hf O O O O O O O O O O O Hf Hf Hf O Hf O O Hf O O O O Hf O Hf O Hf O O O O Ti O Ti O Ti O O O O Ti Be O Ti O O Be O O Ti O O", "tags": "0101000010011010010001010111010000100011110111101101010110111110100100111122112212211212121122221111122122211221212221111222122111121211122221211111111111111111111111", "positions_angstrom": [[2.121, 7.28, 5.397], [6.67, 8.96, 10.029], [10.264, 1.556, 8.132], [5.402, 1.468, 11.679], [2.691, 8.242, 7.887], [8.355, 8.876, 6.952], [4.831, 10.38, 6.281], [0.05, 10.174, 6.171], [7.157, 0.074, 12.753], [6.27, 8.581, 8.52], [0.687, 0.964, 6.908], [3.652, 1.367, 15.469], [1.323, 2.564, 10.143], [10.127, 7.461, 5.768], [3.338, 10.432, 14.66], [0.096, 8.623, 8.184], [5.405, 4.219, 6.547], [5.481, 4.731, 10.177], [1.073, 3.748, 7.737], [0.381, 2.865, 8.891], [3.674, 9.359, 5.702], [8.361, 3.433, 10.631], [3.021, 3.514, 5.874], [1.646, 7.338, 9.992], [0.8, 4.905, 5.413], [5.477, 3.9, 14.504], [6.24, 10.36, 15.325], [5.515, 10.464, 12.279], [0.868, 6.426, 5.981], [6.902, 3.893, 10.094], [1.425, 3.586, 6.162], [3.498, 0.993, 8.504], [4.831, 1.484, 5.807], [4.603, 10.494, 7.873], [7.504, 10.38, 10.05], [6.742, 6.724, 6.79], [9.913, 8.779, 6.722], [4.023, 2.496, 8.106], [3.504, 0.963, 10.083], [3.431, 6.659, 14.05], [9.216, 9.512, 11.809], [10.065, 6.944, 11.4], [6.857, 8.356, 7.034], [4.36, 3.577, 10.454], [1.498, 8.401, 12.421], [9.507, 3.585, 9.503], [7.647, 7.799, 10.619], [1.055, 6.288, 7.6], [1.185, 7.154, 11.525], [8.82, 7.892, 11.754], [1.317, 7.613, 8.49], [2.438, 6.342, 15.333], [0.813, 2.128, 5.759], [9.189, 4.098, 17.666], [2.126, 0.716, 7.651], [4.413, 10.235, 13.4], [2.894, 2.239, 12.189], [6.137, 9.443, 6.038], [5.14, 5.822, 11.351], [2.038, 5.798, 11.936], [1.356, 2.001, 11.7], [8.59, 1.865, 11.324], [4.36, 4.121, 13.37], [5.452, 5.758, 7.16], [8.252, 0.27, 11.43], [3.242, 7.932, 6.369], [4.287, 6.706, 6.554], [5.487, 9.292, 11.132], [4.372, 2.923, 6.562], [5.309, 5.519, 8.767], [4.057, 2.137, 11.094], [8.549, 4.279, 11.996], [2.779, 1.662, 18.298], [8.2, 5.902, 18.058], [2.576, 3.362, 21.582], [4.327, 4.776, 22.068], [4.352, 5.835, 18.134], [9.684, 3.161, 19.516], [4.326, 10.024, 22.081], [6.081, 5.888, 21.787], [5.943, 8.556, 19.379], [9.575, 3.359, 21.586], [0.826, 4.774, 22.068], [1.081, 0.588, 18.316], [3.339, 6.601, 16.647], [2.576, 0.636, 21.785], [9.418, 8.552, 19.472], [4.325, 8.65, 23.553], [10.232, 8.302, 16.377], [7.822, 3.401, 23.54], [5.579, 1.656, 16.146], [4.698, 3.643, 15.96], [9.577, 2.108, 23.17], [2.576, 8.61, 21.598], [4.323, 3.404, 23.538], [0.827, 10.022, 22.081], [7.704, 9.822, 19.972], [9.996, 7.116, 18.184], [0.822, 2.002, 19.878], [9.574, 2.694, 16.168], [6.112, 9.921, 17.825], [7.828, 4.774, 22.071], [0.826, 6.208, 23.598], [7.682, 7.314, 19.425], [4.327, 0.965, 23.598], [6.073, 3.364, 21.584], [6.074, 8.612, 21.598], [0.801, 4.504, 19.905], [8.002, 4.633, 19.918], [0.827, 0.964, 23.599], [0.829, 3.403, 23.538], [2.83, 4.279, 17.768], [2.577, 7.355, 23.177], [4.364, 4.271, 19.839], [7.832, 6.208, 23.601], [9.576, 0.631, 21.79], [6.078, 0.637, 21.787], [6.082, 7.781, 14.889], [1.032, 2.377, 16.333], [7.846, 1.42, 16.352], [0.635, 9.745, 19.837], [9.578, 5.886, 21.783], [9.574, 8.608, 21.596], [4.326, 6.209, 23.597], [6.311, 3.484, 19.456], [7.825, 10.022, 22.083], [6.077, 2.112, 23.168], [1.032, 7.128, 15.418], [2.416, 3.254, 19.504], [7.878, 2.099, 19.739], [1.03, 9.603, 17.006], [2.577, 2.113, 23.167], [4.259, 9.59, 20.016], [2.575, 5.888, 21.782], [0.896, 0.502, 11.793], [8.982, 9.534, 17.806], [7.764, 0.645, 18.327], [7.827, 0.963, 23.603], [9.578, 7.354, 23.177], [0.827, 8.65, 23.553], [6.078, 7.357, 23.179], [4.117, 7.131, 19.648], [7.822, 8.648, 23.554], [6.556, 5.091, 14.53], [3.82, 9.328, 15.798], [2.66, 3.263, 16.212], [0.529, 3.058, 12.62], [7.981, 0.261, 14.694], [9.028, 9.443, 15.089], [9.408, 3.286, 13.272], [5.973, 2.071, 18.081], [8.375, 6.78, 16.206], [9.172, 1.664, 14.248], [1.871, 10.326, 14.144], [7.433, 6.671, 14.618], [3.364, 8.346, 20.227], [5.623, 7.487, 17.628], [3.727, 5.645, 12.585], [6.289, 2.492, 14.455], [6.263, 4.997, 18.049], [1.363, 9.88, 12.751], [9.477, 4.176, 14.816], [9.73, 1.554, 18.038], [5.461, 8.8, 16.246], [8.249, 7.366, 13.17], [2.177, 4.682, 15.244]]}, "structure_after_r2SCAN": {"cell_angstrom": [10.5, 10.5, 29.0], "elements": "O Si O O O O Si O O O Si O O O Si O O Si O Si O Si O O O Si O Si Si O Si Si O O O O Si O O O O O Si O O O O O Si Si Si Si O O O O O O O O Si O O Si Si Si O O Si O Si O O Hf O Hf Hf Hf Hf O Hf O Hf Hf O O Hf O Hf O Hf O Hf O O Hf O O O Hf O Hf O O O O O O O O O O Hf O O O O O O O O O O O Hf Hf Hf O Hf O O Hf O O O O Hf O Hf O Hf O O O O Ti O Ti O Ti O O O O Ti Be O Ti O O Be O O Ti O O", "tags": "0101000010011010010001010111010000100011110111101101010110111110100100111122112212211212121122221111122122211221212221111222122111121211122221211111111111111111111111", "positions_angstrom": [[2.121, 7.28, 5.397], [6.746, 8.944, 10.015], [10.264, 1.556, 8.132], [5.478, 1.461, 11.685], [2.691, 8.242, 7.887], [8.355, 8.876, 6.952], [4.831, 10.38, 6.281], [0.05, 10.174, 6.171], [7.287, 0.092, 12.74], [6.27, 8.581, 8.52], [0.687, 0.964, 6.908], [3.918, 1.423, 15.466], [1.351, 2.527, 10.119], [10.127, 7.461, 5.768], [3.549, 10.47, 14.709], [0.096, 8.623, 8.184], [5.405, 4.219, 6.547], [5.541, 4.74, 10.17], [1.073, 3.748, 7.737], [0.381, 2.865, 8.891], [3.674, 9.359, 5.702], [8.413, 3.442, 10.659], [3.021, 3.514, 5.874], [1.666, 7.368, 9.998], [0.8, 4.905, 5.413], [5.69, 3.946, 14.521], [6.444, 10.41, 15.358], [5.648, 10.464, 12.283], [0.868, 6.426, 5.981], [6.971, 3.927, 10.1], [1.425, 3.586, 6.162], [3.498, 0.993, 8.504], [4.831, 1.484, 5.807], [4.603, 10.494, 7.873], [7.584, 10.363, 10.024], [6.742, 6.724, 6.79], [9.913, 8.779, 6.722], [4.023, 2.496, 8.106], [3.558, 0.963, 10.088], [3.635, 6.646, 14.076], [9.319, 9.518, 11.772], [10.174, 6.945, 11.483], [6.857, 8.356, 7.034], [4.443, 3.575, 10.458], [1.629, 8.443, 12.441], [9.554, 3.619, 9.533], [7.756, 7.794, 10.589], [1.055, 6.288, 7.6], [1.298, 7.188, 11.556], [8.916, 7.903, 11.742], [1.317, 7.613, 8.49], [2.675, 6.32, 15.378], [0.813, 2.128, 5.759], [9.491, 4.044, 17.684], [2.126, 0.716, 7.651], [4.605, 10.217, 13.451], [2.971, 2.281, 12.175], [6.137, 9.443, 6.038], [5.234, 5.832, 11.352], [2.165, 5.838, 11.962], [1.435, 2.025, 11.69], [8.665, 1.86, 11.284], [4.564, 4.103, 13.391], [5.452, 5.758, 7.16], [8.349, 0.266, 11.39], [3.242, 7.932, 6.369], [4.287, 6.706, 6.554], [5.599, 9.279, 11.153], [4.372, 2.923, 6.562], [5.309, 5.519, 8.767], [4.136, 2.131, 11.088], [8.582, 4.249, 12.05], [3.096, 1.638, 18.296], [8.527, 5.862, 18.069], [2.918, 3.296, 21.615], [4.668, 4.711, 22.101], [4.638, 5.815, 18.153], [10.004, 3.107, 19.542], [4.668, 9.958, 22.114], [6.422, 5.823, 21.82], [6.275, 8.509, 19.408], [9.917, 3.293, 21.619], [1.168, 4.708, 22.101], [1.393, 0.549, 18.329], [3.583, 6.587, 16.687], [2.918, 0.571, 21.818], [9.741, 8.511, 19.494], [4.667, 8.584, 23.586], [10.474, 8.286, 16.393], [8.164, 3.335, 23.574], [5.855, 1.717, 16.173], [4.958, 3.693, 16.004], [9.919, 2.042, 23.203], [2.917, 8.545, 21.631], [4.664, 3.339, 23.572], [1.169, 9.956, 22.114], [8.038, 9.783, 20.006], [10.299, 7.084, 18.19], [1.146, 1.948, 19.897], [9.848, 2.643, 16.185], [6.428, 9.894, 17.875], [8.17, 4.708, 22.104], [1.168, 6.143, 23.632], [7.996, 7.274, 19.431], [4.669, 0.9, 23.631], [6.415, 3.298, 21.617], [6.416, 8.546, 21.631], [1.125, 4.447, 19.933], [8.347, 4.596, 19.944], [1.169, 0.898, 23.633], [1.171, 3.337, 23.572], [3.105, 4.265, 17.815], [2.918, 7.29, 23.21], [4.69, 4.222, 19.87], [8.174, 6.142, 23.634], [9.918, 0.565, 21.823], [6.42, 0.571, 21.82], [6.27, 7.85, 14.957], [1.304, 2.347, 16.372], [8.113, 1.388, 16.38], [0.964, 9.692, 19.848], [9.919, 5.821, 21.816], [9.916, 8.542, 21.629], [4.668, 6.144, 23.63], [6.636, 3.472, 19.482], [8.167, 9.956, 22.116], [6.418, 2.046, 23.201], [1.258, 7.088, 15.456], [2.745, 3.207, 19.532], [8.192, 2.067, 19.769], [1.274, 9.584, 17.005], [2.919, 2.047, 23.2], [4.595, 9.533, 20.05], [2.917, 5.823, 21.816], [0.985, 0.531, 11.876], [9.267, 9.485, 17.836], [8.066, 0.613, 18.36], [8.168, 0.897, 23.636], [9.92, 7.289, 23.21], [1.168, 8.584, 23.586], [6.42, 7.292, 23.212], [4.413, 7.053, 19.701], [8.164, 8.583, 23.588], [6.723, 5.176, 14.558], [4.024, 9.401, 15.889], [2.921, 3.251, 16.259], [0.607, 3.115, 12.577], [8.19, 0.239, 14.699], [9.212, 9.406, 15.11], [9.513, 3.286, 13.302], [6.275, 2.072, 18.111], [8.608, 6.773, 16.231], [9.385, 1.627, 14.256], [2.081, 10.363, 14.186], [7.61, 6.74, 14.668], [3.696, 8.29, 20.26], [5.856, 7.496, 17.661], [3.856, 5.622, 12.6], [6.57, 2.572, 14.494], [6.577, 5.0, 18.085], [1.526, 9.918, 12.804], [9.664, 4.128, 14.866], [10.028, 1.498, 18.066], [5.67, 8.857, 16.322], [8.326, 7.425, 13.168], [2.421, 4.662, 15.291]]}, "run_times": ["melt and quench of 2 cells with the learned potential PET-MAD, 64 runs (166 atoms): 2,324 to 5,666 s each on 4 vCPUs (AMD EPYC, Intel Xeon).", "r²SCAN relaxation, 128 runs (166 atoms): 115 to 806 s each on 16 vCPUs (AMD EPYC, Intel Xeon).", "HSE06 single point, 4 runs (166 atoms): 637 to 804 s each on 16 vCPUs (AMD EPYC, Intel Xeon)."]}